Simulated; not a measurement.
{"subject": "A step of wet etching: the Ga–As bond of Ga(OH)₂(H₂O)–AsH₂, attacked in water by HF, with 1 further water molecule", "context": "The cluster is a free molecule that stands for one site of GaAs, with no lattice to hold it. A metal starts with at most four neighbours here, fewer than it has in many solids, and so may react far more easily than its film. Its levels include its uptake of water, which is taken to be fast, so they aren't like for like with a nonmetal's. It can take up only the case's own few waters, which it shares with any second metal, so it may still have too few. The etchant is met in dilute HF. Clusters and etchants are crossed systematically, so this needn't be a workable etch, and one step's rate isn't a film's etch rate.", "cluster_smiles": "[OH][Ga:1]([OH])(<-[OH2])[AsH2:2]", "etchant_smiles": "[FH:3]", "numbered_atoms": "1 is the centre, 2 leaves it, and 3 or an atom like it attacks. Protons on N, O, S and halogens are free to move, so the names are of the starting forms.", "total_charge": 0, "method": {"search": "A learned potential (OrbMol-v2), with a correction for the solvent that we fitted to DFT, searched at random for the complexes, intermediates and saddles, with protons passing directly or by way of the other molecules. It kept only paths on which the named etchant breaks the named bond, though a water may bind the centre too, and which leave the cluster's other bonds whole. So an attack by another of the molecules, on another bond or on a capping group may be faster. Most of that search ran on a quicker network that we taught to copy the potential, which then refined the lowest. A second search tried more of the waters on each metal, and other ways of sharing them and their protons, at the minima and saddles of the likelier paths, and a third did so again at those that then seemed to decide the barrier. DFT converged those that seemed clearly lower, and ωB97M-V chose among them. B3LYP-D4 binds each of a metal's ligands about 10 kJ/mol more weakly than ωB97M-V. That, and its liking for H₃O⁺, were then allowed for in choosing those forms, the paths and the side wells. All structures are closed shells, so no path by way of radicals, or of the solid's own electrons and holes, was searched.", "structures_and_vibrations": "B3LYP-D4 in PySCF, in a C-PCM continuum of water with SMD's radii (but at least 2 Å for metals), then converged the lowest candidates, followed each saddle downhill to both its ends by relaxations in short steps, and gave the vibrations, by differences of its forces. Its basis is def2-SVP on H to F, and def2-TZVP on heavier atoms without the main groups' f functions, with diffuse functions on N, chalcogens and halogens. Every structure, vibration and energy here is from DFT or beyond. ", "energies": "Final energies are single points by PySCF, in the def2-TZVPD basis with density fitting, in SMD's continuum of water at 25 °C, with SMD18's radii for Br and I and at least 2 Å for each metal. Elements past Kr have def2's scalar-relativistic core potentials, and there is no other relativity, no spin–orbit coupling and no counterpoise correction. The second continuum is C-PCM, with 1.2 times the van der Waals radii (1.32 Å for H, and at least 2.4 Å for metals) and no surface tensions. The values in a vacuum are on the same structures. There most ions with two or more negative charges don't bind their last electrons, which only the basis holds in. CCSD(T) is a composite estimate of its basis limit in a vacuum, with ωB97M-V's solvation energy added: Hartree–Fock in quadruple zeta, MP2's correlation extrapolated from triple and quadruple zeta (both by PySCF), and Psi4's DLPNO-CCSD(T) less its local MP2 in triple zeta, with its normal cut-offs, but for a tight one on pairs and looser ones on triples. The bases are jun-cc-pV(n+d)Z for H, B to F and Al to Cl, cc-pwCVnZ for the d block, and aug-cc-pwCVnZ less its highest diffuse shell for the heavier p block, with core potentials from Cu on. The d block's outer cores and the heavier p block's d shells are correlated, and other cores are frozen. On 14 small reactions of ours, the local approximation was 0.014 eV (0.6% of their mean size) from canonical CCSD(T) on average, and at most 0.04 eV (3%), and bound every complex a little too weakly.", "charges_and_bond_orders": "Charges, Wiberg's bond orders (both in intrinsic atomic orbitals) and frontier levels are ωB97M-V's in SMD. Atoms are numbered by their lines in that point's own structure, and angles are in degrees.", "free_energies": "A free energy adds to each method's energy the zero-point and thermal terms of a rigid rotor and harmonic oscillator, with Grimme's free-rotor entropy for soft modes, at 1 mol/L. Each state is the lowest arrangement that was found for it, with no symmetry number or entropy of conformers, so values are for one bond. Changes of conformer and of hydrogen bonds, the moves of protons away from an intermediate's centre or within the reactants' and products' complexes, and a metal's uptake of water are all taken to be fast.", "barriers_and_rates": "The barrier is the largest rise in free energy along the path, from the separate reactants, their complex, or any intermediate that is reached before that rise's top. B3LYP-D4, with estimated thermal terms, judges which minima off the path are so reached. But where such a minimum seemed deep enough to raise the barrier, and its way in lay within about 30 kJ/mol of that top, ωB97M-V at 25 °C settles it for all methods. Every method's barrier is along the path that is lowest by ωB97M-V, which needn't be its own lowest. Rates are Eyring's, with no tunnelling or recrossing. The continuum is that of pure water at 25 °C at every temperature, which is a rough stand-in for a hot or concentrated bath, and its own entropy is counted in the energy. Bringing molecules together costs a gas's entropy here, so a barrier from the separate reactants probably grows too fast with temperature, by roughly 15 kJ/mol in 100 K, and these rates give no reliable activation energy."}, "known_errors": "These calculations missed their check against measurements, in every method. On 31 measured rates of molecules in water, ωB97M-V's barriers are 13 kJ/mol (17%) off on average, which is over a hundredfold in rate. It orders 49 of 53 clearly different pairs of molecules' rates rightly, but its differences are about as far off as the measured ones are large. Against 19 etch rates of Si, Ge and their compounds, each taken as one site's barrier, it's 27 kJ/mol (30%) off, and orders only 16 of 21 clear pairs rightly, so it doesn't predict selectivities. Its 22 activation energies are 30 kJ/mol (51%) too low on average. No molecule tested an oxidation, fluoride's attack on Si, or any bond of Si or Ge but Si–O, and nothing tested HfO₂, ZrO₂, a low-k film or any III–V compound but AlN. For metals, ωB97M-V's barriers are 15 kJ/mol (29%) too low on average for eight exchanges on dissolved Al and Ga. Against nine etch rates of metals' oxides they are 44 (54%) too low, and order only 8 of 14 clear pairs rightly. In our own tests, three new searches in place of the one, with an earlier and less thorough way of following them up, moved 102 barriers by 4 kJ/mol (6%) on average, 13 of them by over 10, and by at most 26. Converging and vibrating the structures again in a triple-zeta basis on every atom moved 21 smaller cases' barriers by 1.2 kJ/mol (1.4%) on average, and by at most 4. The forces leave out the grid's response. Adding it, on a finer grid, moved 34 structures' free energies by 0.3 kJ/mol on average (0.4% of a typical barrier), and by at most 3.", "separate_reactants": {"about": "The zero of every level is the cluster alone at 1 mol/L, and the etchant together with its waters at 1 mol/L, each in the continuum. Its metal has taken up no more water there, so the other levels include any that it then binds.", "cluster": {"centre": "Ga2", "centre's_charge": 1.08, "centre's_neighbours": [{"atoms": "Ga2–As5", "group": "AsH₂, which leaves", "length_ang": 2.428, "bond_order": 0.95, "charge": -0.14}, {"atoms": "Ga2–O1", "group": "OH", "length_ang": 1.856, "bond_order": 0.68, "charge": -0.94, "hydrogen_bonds_accepted": 0, "angle_from_the_leaving_atom": 122}, {"atoms": "Ga2–O3", "group": "OH₂", "length_ang": 2.097, "bond_order": 0.33, "charge": -0.68, "hydrogen_bonds_accepted": 0, "angle_from_the_leaving_atom": 106}, {"atoms": "Ga2–O4", "group": "OH", "length_ang": 1.854, "bond_order": 0.68, "charge": -0.94, "hydrogen_bonds_accepted": 0, "angle_from_the_leaving_atom": 123}], "highest_filled_eV": -8.891, "lowest_empty_eV": 0.555}, "etchant_with_its_waters": {"molecules": "HF + H₂O", "highest_filled_eV": -12.33}}, "mechanism": "binding first: the metal takes a new group, beside its waters or in place of one, and the bond breaks afterwards", "lowest_path_found": [{"point": "the reactants' complex", "molecules": "AsGaH₇O₃⁺ + F⁻ + H₂O", "free_energy_at_25_C_kJ_per_mol": {"ωB97M-V": -1.9, "PBE0-D3(BJ)": -9.5, "r²SCAN-D4": -13.5, "LC-ωPBE-D3(BJ)": -3.8, "CCSD(T)": 7.0, "ωB97M-V in C-PCM": -3.5}, "energy_without_thermal_terms_by_ωB97M-V_kJ_per_mol": -51.8, "centre": "Ga2", "centre's_charge": 1.09, "centre's_neighbours": [{"atoms": "Ga2–As5", "group": "AsH₂, which leaves", "length_ang": 2.418, "bond_order": 0.99, "charge": -0.1}, {"atoms": "Ga2–O1", "group": "OH", "length_ang": 1.845, "bond_order": 0.7, "charge": -0.94, "hydrogen_bonds_accepted": 0, "angle_from_the_leaving_atom": 127}, {"atoms": "Ga2–O3", "group": "OH₂", "length_ang": 2.007, "bond_order": 0.41, "charge": -0.71, "hydrogen_bonds_accepted": 0, "angle_from_the_leaving_atom": 112}, {"atoms": "Ga2–O4", "group": "OH₂", "length_ang": 1.937, "bond_order": 0.5, "charge": -0.76, "hydrogen_bonds_accepted": 0, "angle_from_the_leaving_atom": 115}]}, {"point": "saddle 1", "what": "Between the two ends of its descents, Ga2–F6 forms, H14 moves from F6 to O7 and H15 moves from O7 to O1.", "unstable_mode_per_cm": "236i", "that_mode_mostly_changes": ["F6–H14", "O7–H14", "O1–H15"], "free_energy_at_25_C_kJ_per_mol": {"ωB97M-V": 29.2, "PBE0-D3(BJ)": 27.7, "r²SCAN-D4": 15.6, "LC-ωPBE-D3(BJ)": 31.5, "CCSD(T)": 43.9, "ωB97M-V in C-PCM": 23.9}, "energy_without_thermal_terms_by_ωB97M-V_kJ_per_mol": -17.4, "centre": "Ga2", "centre's_charge": 1.05, "centre's_neighbours": [{"atoms": "Ga2–As5", "group": "AsH₂, which leaves", "length_ang": 2.432, "bond_order": 0.94, "charge": -0.15}, {"atoms": "Ga2–O1", "group": "OH", "length_ang": 1.906, "bond_order": 0.56, "charge": -0.87, "hydrogen_bonds_accepted": 1, "angle_from_the_leaving_atom": 122}, {"atoms": "Ga2–O3", "group": "OH", "length_ang": 1.861, "bond_order": 0.67, "charge": -0.94, "hydrogen_bonds_accepted": 0, "angle_from_the_leaving_atom": 131}, {"atoms": "Ga2–O4", "group": "OH₂", "length_ang": 2.181, "bond_order": 0.29, "charge": -0.69, "hydrogen_bonds_accepted": 0, "angle_from_the_leaving_atom": 96}, {"atoms": "Ga2–F6", "group": "F", "length_ang": 2.3, "bond_order": 0.22, "charge": -0.58, "hydrogen_bonds_accepted": 1, "angle_from_the_leaving_atom": 90}], "other_changing_bonds": [{"atoms": "O1–H15", "length_ang": 1.487, "bond_order": 0.21}, {"atoms": "F6–H14", "length_ang": 1.162, "bond_order": 0.39}, {"atoms": "O7–H14", "length_ang": 1.19, "bond_order": 0.44}, {"atoms": "O7–H15", "length_ang": 1.046, "bond_order": 0.62}]}, {"point": "intermediate 1", "what": "an intermediate with the bond whole, and a new group other than water on the metal", "molecules": "AsGaH₅O₂F + 2 H₂O", "free_energy_at_25_C_kJ_per_mol": {"ωB97M-V": -23.1, "PBE0-D3(BJ)": -27.2, "r²SCAN-D4": -30.4, "LC-ωPBE-D3(BJ)": -21.4, "CCSD(T)": -16.8, "ωB97M-V in C-PCM": -31.5}, "energy_without_thermal_terms_by_ωB97M-V_kJ_per_mol": -78.0, "centre": "Ga2", "centre's_charge": 1.12, "centre's_neighbours": [{"atoms": "Ga2–As5", "group": "AsH₂, which leaves", "length_ang": 2.42, "bond_order": 0.98, "charge": -0.11}, {"atoms": "Ga2–O1", "group": "OH", "length_ang": 1.865, "bond_order": 0.64, "charge": -0.89, "hydrogen_bonds_accepted": 1, "angle_from_the_leaving_atom": 122}, {"atoms": "Ga2–O3", "group": "OH₂", "length_ang": 2.007, "bond_order": 0.4, "charge": -0.71, "hydrogen_bonds_accepted": 0, "angle_from_the_leaving_atom": 112}, {"atoms": "Ga2–F6", "group": "F", "length_ang": 1.841, "bond_order": 0.55, "charge": -0.65, "hydrogen_bonds_accepted": 0, "angle_from_the_leaving_atom": 118}]}, {"point": "saddle 2", "what": "Between the two ends of its descents, H8 moves from O1 to O3, H9 moves from O3 to O7 and H14 moves from O7 to As5.", "unstable_mode_per_cm": "1077i", "that_mode_mostly_changes": ["O7–H14", "As5–H14"], "free_energy_at_25_C_kJ_per_mol": {"ωB97M-V": 52.6, "PBE0-D3(BJ)": 38.0, "r²SCAN-D4": 32.5, "LC-ωPBE-D3(BJ)": 38.5, "CCSD(T)": 65.3, "ωB97M-V in C-PCM": 57.5}, "energy_without_thermal_terms_by_ωB97M-V_kJ_per_mol": 9.7, "centre": "Ga2", "centre's_charge": 1.18, "centre's_neighbours": [{"atoms": "Ga2–As5", "group": "AsH₃, which leaves", "length_ang": 2.442, "bond_order": 0.8, "charge": 0.1}, {"atoms": "Ga2–O1", "group": "OH", "length_ang": 1.87, "bond_order": 0.62, "charge": -0.89, "hydrogen_bonds_accepted": 1, "angle_from_the_leaving_atom": 108}, {"atoms": "Ga2–O4", "group": "OH", "length_ang": 1.855, "bond_order": 0.68, "charge": -0.95, "hydrogen_bonds_accepted": 0, "angle_from_the_leaving_atom": 119}, {"atoms": "Ga2–F6", "group": "F", "length_ang": 1.854, "bond_order": 0.53, "charge": -0.66, "hydrogen_bonds_accepted": 0, "angle_from_the_leaving_atom": 109}], "other_changing_bonds": [{"atoms": "As5–H14", "length_ang": 1.717, "bond_order": 0.6}, {"atoms": "O7–H14", "length_ang": 1.313, "bond_order": 0.33}]}, {"point": "intermediate 2", "what": "an intermediate with the bond whole, and a new group other than water on the metal", "molecules": "AsGaH₅O₂F + 2 H₂O", "free_energy_at_25_C_kJ_per_mol": {"ωB97M-V": 8.3, "PBE0-D3(BJ)": 6.7, "r²SCAN-D4": 3.6, "LC-ωPBE-D3(BJ)": -5.1, "CCSD(T)": 16.6, "ωB97M-V in C-PCM": 28.6}, "energy_without_thermal_terms_by_ωB97M-V_kJ_per_mol": -41.0, "centre": "Ga2", "centre's_charge": 1.25, "centre's_neighbours": [{"atoms": "Ga2–As5", "group": "AsH₃, which leaves", "length_ang": 2.48, "bond_order": 0.68, "charge": 0.39}, {"atoms": "Ga2–O1", "group": "OH", "length_ang": 1.848, "bond_order": 0.66, "charge": -0.89, "hydrogen_bonds_accepted": 1, "angle_from_the_leaving_atom": 111}, {"atoms": "Ga2–O4", "group": "OH", "length_ang": 1.844, "bond_order": 0.67, "charge": -0.9, "hydrogen_bonds_accepted": 1, "angle_from_the_leaving_atom": 112}, {"atoms": "Ga2–F6", "group": "F", "length_ang": 1.832, "bond_order": 0.57, "charge": -0.64, "hydrogen_bonds_accepted": 0, "angle_from_the_leaving_atom": 105}], "imaginary_modes_counted_as_real_per_cm": ["97i"]}, {"point": "saddle 3", "what": "Between the two ends of its descents, Ga2–As5 breaks.", "unstable_mode_per_cm": "36i", "that_mode_mostly_changes": ["Ga2–As5"], "free_energy_at_25_C_kJ_per_mol": {"ωB97M-V": -4.8, "PBE0-D3(BJ)": 4.5, "r²SCAN-D4": -7.3, "LC-ωPBE-D3(BJ)": -3.3, "CCSD(T)": 2.2, "ωB97M-V in C-PCM": -2.6}, "energy_without_thermal_terms_by_ωB97M-V_kJ_per_mol": -46.7, "note": "By ωB97M-V, with the thermal terms, it lies under a neighbouring minimum, and so is no barrier from that side.", "centre": "Ga2", "centre's_charge": 1.4, "centre's_neighbours": [{"atoms": "Ga2–As5", "group": "AsH₃, which leaves", "length_ang": 3.621, "bond_order": 0.08, "charge": 0.13}, {"atoms": "Ga2–O1", "group": "OH₂", "length_ang": 1.97, "bond_order": 0.43, "charge": -0.69, "hydrogen_bonds_accepted": 0, "angle_from_the_leaving_atom": 174}, {"atoms": "Ga2–O3", "group": "OH", "length_ang": 1.825, "bond_order": 0.71, "charge": -0.93, "hydrogen_bonds_accepted": 0, "angle_from_the_leaving_atom": 77}, {"atoms": "Ga2–O4", "group": "OH", "length_ang": 1.839, "bond_order": 0.67, "charge": -0.91, "hydrogen_bonds_accepted": 1, "angle_from_the_leaving_atom": 76}, {"atoms": "Ga2–F6", "group": "F", "length_ang": 1.82, "bond_order": 0.57, "charge": -0.64, "hydrogen_bonds_accepted": 0, "angle_from_the_leaving_atom": 83}], "other_imaginary_modes_counted_as_real_per_cm": ["51i"]}, {"point": "the products' complex", "molecules": "GaH₄O₃F + AsH₃ + H₂O", "free_energy_at_25_C_kJ_per_mol": {"ωB97M-V": -5.2, "PBE0-D3(BJ)": 0.4, "r²SCAN-D4": -7.6, "LC-ωPBE-D3(BJ)": -7.6, "CCSD(T)": 0.0, "ωB97M-V in C-PCM": 7.7}, "energy_without_thermal_terms_by_ωB97M-V_kJ_per_mol": -50.0, "centre": "Ga2", "centre's_charge": 1.43, "centre's_neighbours": [{"atoms": "Ga2–As5", "group": "AsH₃, which leaves", "length_ang": 4.063, "bond_order": 0, "charge": 0.12}, {"atoms": "Ga2–O1", "group": "OH", "length_ang": 1.827, "bond_order": 0.71, "charge": -0.93, "hydrogen_bonds_accepted": 0}, {"atoms": "Ga2–O3", "group": "OH", "length_ang": 1.826, "bond_order": 0.71, "charge": -0.93, "hydrogen_bonds_accepted": 0}, {"atoms": "Ga2–O4", "group": "OH₂", "length_ang": 1.969, "bond_order": 0.41, "charge": -0.71, "hydrogen_bonds_accepted": 0}, {"atoms": "Ga2–F6", "group": "F", "length_ang": 1.818, "bond_order": 0.57, "charge": -0.64, "hydrogen_bonds_accepted": 0}]}], "barrier": {"at_25_C_kJ_per_mol": {"ωB97M-V": 75.7, "PBE0-D3(BJ)": 65.2, "r²SCAN-D4": 62.9, "LC-ωPBE-D3(BJ)": 59.9, "CCSD(T)": 82.2, "ωB97M-V in C-PCM": 89.0}, "range_over_the_methods_kJ_per_mol": 29.1, "that_range_as_percent_of_ωB97M-V's_barrier": 38, "by_ωB97M-V_it_runs": "from intermediate 1 to saddle 2", "its_parts_by_ωB97M-V_kJ_per_mol": {"energy_in_a_vacuum": 132.3, "the_continuum": -44.7, "zero_point_energy": -14.0, "thermal_enthalpy": -1.8, "minus_T_times_entropy": 3.9}, "the_same_rise_by_the_structures'_B3LYP-D4_kJ_per_mol": 69.4}, "rates": [{"celsius": 25, "barrier_by_ωB97M-V_kJ_per_mol": 75.7, "log10_of_the_rate_per_second_with_1_mol_per_L_of_etchant": {"ωB97M-V": -0.5, "PBE0-D3(BJ)": 1.4, "r²SCAN-D4": 1.8, "LC-ωPBE-D3(BJ)": 2.3, "CCSD(T)": -1.6, "ωB97M-V in C-PCM": -2.8}}, {"celsius": 80, "barrier_by_ωB97M-V_kJ_per_mol": 76.2, "log10_of_the_rate_per_second_with_1_mol_per_L_of_etchant": {"ωB97M-V": 1.6, "PBE0-D3(BJ)": 3.2, "r²SCAN-D4": 3.5, "LC-ωPBE-D3(BJ)": 3.9, "CCSD(T)": 0.6, "ωB97M-V in C-PCM": -0.4}}], "net_reaction": {"about": "That bond's reaction with the neutral reagent, between separate molecules in the continuum with no explicit water, each at 1 mol/L but for water, which is pure. Against eight measured equilibria, ωB97M-V's net reactions are 28 kJ/mol (109%) too favourable for the four in which HF replaces a borate's OH, and 6 (47%) off on average for the rest. Against the NBS tables (Wagman et al., J. Phys. Chem. Ref. Data 11, Suppl. 2, 1982), ωB97M-V in SMD hydrates a lone HF 14 kJ/mol (43%) too weakly, and a water 4 kJ/mol (16%) too strongly, which by itself makes the side with HF too high.", "smiles": "F + [OH][Ga]([OH])(<-[OH2])[AsH2] >> [AsH3] + [OH][Ga]([OH])(<-[OH2])[F]", "free_energy_at_25_C_kJ_per_mol": {"ωB97M-V": -44.9, "PBE0-D3(BJ)": -34.4, "r²SCAN-D4": -46.0, "LC-ωPBE-D3(BJ)": -45.8, "CCSD(T)": -40.4, "ωB97M-V in C-PCM": -43.2}, "energy_without_thermal_terms_by_ωB97M-V_kJ_per_mol": -36.1}, "starts_in_the_search": 10006, "series": ["Ga(OH)₂(H₂O) bound to an element of group V, in which what changes is the group that leaves", "M(OH)₂(H₂O)–AsH₂, in which what changes is the element M", "Ga(OH)₂(H₂O)–AsH₂ with each etchant"], "structures_ang": {"the separate cluster": ["O 1.204 1.830 0.206", "Ga 0.105 0.478 -0.433", "O -0.895 -0.061 1.330", "O -1.271 1.436 -1.225", "As 0.986 -1.588 -1.354", "H 2.050 1.479 0.519", "H -0.441 -0.756 1.840", "H -1.039 0.674 1.952", "H -1.886 0.853 -1.692", "H 1.527 -2.030 0.004", "H -0.340 -2.316 -1.146"], "the reactants' complex": ["O 1.516 -1.552 -0.035", "Ga -0.251 -1.070 -0.256", "O -0.453 0.263 1.231", "O -0.022 0.123 -1.764", "As -2.164 -2.541 -0.414", "F 1.523 1.889 -1.543", "O 1.214 2.218 1.013", "H 1.610 -2.305 0.567", "H -1.349 0.627 1.323", "H -0.853 0.478 -2.118", "H 2.044 2.023 1.475", "H -3.122 -1.396 -0.091", "H -2.036 -2.945 1.053", "H 0.720 0.980 -1.670", "H 1.424 2.154 0.039", "H 0.198 1.052 1.189"], "saddle 1": ["O 0.628 -0.744 -1.242", "Ga -0.273 -0.164 0.335", "O -1.789 0.764 -0.213", "O -1.404 -2.028 0.309", "As 0.690 -0.480 2.545", "F 0.831 1.844 0.127", "O 1.839 1.331 -1.915", "H 1.212 -1.497 -1.062", "H -1.593 1.712 -0.233", "H -1.982 -2.124 -0.467", "H -1.986 -2.131 1.081", "H -0.527 -1.236 3.073", "H 0.170 0.862 3.053", "H 1.366 1.729 -0.898", "H 1.402 0.385 -1.823", "H 1.415 1.777 -2.668"], "intermediate 1": ["O 1.687 0.152 -0.011", "Ga 0.429 -0.604 1.139", "O -1.318 0.208 0.579", "O -1.629 0.324 -1.979", "As 0.715 -0.603 3.542", "F 0.108 -2.213 0.305", "O 0.991 0.434 -2.568", "H 2.135 0.915 0.384", "H -1.471 0.270 -0.432", "H -2.022 -0.500 -2.306", "H -1.501 1.084 0.957", "H -0.789 -0.711 3.778", "H 0.687 0.923 3.588", "H 1.308 0.327 -1.626", "H -0.685 0.318 -2.302", "H 1.355 -0.325 -3.048"], "saddle 2": ["O -1.045 1.578 0.024", "Ga -0.822 0.526 -1.505", "O 0.154 0.994 2.317", "O -0.096 1.615 -2.819", "As 0.386 -1.496 -0.862", "F -2.529 0.047 -2.048", "O 1.035 -1.448 2.085", "H -0.308 1.233 1.458", "H 0.713 -0.496 2.242", "H 0.161 1.104 -3.601", "H -0.516 1.102 3.010", "H -0.420 -2.669 -1.350", "H 1.576 -1.595 -1.777", "H 0.815 -1.584 0.798", "H 2.000 -1.437 2.211", "H -1.103 2.524 -0.182"], "intermediate 2": ["O -1.218 -0.793 1.357", "Ga -1.382 0.367 -0.072", "O 1.448 -1.269 1.657", "O -0.741 1.998 0.505", "As -0.116 -0.480 -2.029", "F -3.120 0.493 -0.636", "O 1.934 1.468 1.111", "H -1.691 -1.625 1.203", "H 1.855 0.508 1.302", "H -0.815 2.679 -0.181", "H 1.723 -1.816 0.906", "H -0.582 -1.794 -2.574", "H -0.109 0.413 -3.231", "H 1.337 -0.712 -1.758", "H 1.012 1.732 0.888", "H 0.466 -1.168 1.551"], "saddle 3": ["O 1.109 1.492 -1.702", "Ga 0.050 0.038 -0.898", "O -1.661 0.389 -1.426", "O 0.639 0.193 0.838", "As -1.883 -2.445 0.892", "F 0.778 -1.426 -1.699", "O 2.025 2.527 0.494", "H 1.615 1.740 0.929", "H -2.251 -0.294 -1.067", "H 0.623 2.103 -2.282", "H -0.006 -0.147 1.476", "H -1.666 -1.807 2.260", "H -0.854 -3.540 1.141", "H 1.551 2.038 -0.968", "H 2.980 2.437 0.638", "H -3.049 -3.301 1.373"], "the products' complex": ["O 1.217 0.215 2.034", "Ga 1.817 0.368 0.316", "O 1.716 -0.966 -0.926", "O 0.945 1.907 -0.549", "As -1.781 -1.516 0.450", "F 3.526 0.982 0.397", "O -1.359 1.285 -1.520", "H 0.373 -0.259 2.079", "H 0.934 -1.521 -0.784", "H 0.029 1.698 -0.953", "H 0.846 2.698 0.008", "H -0.722 -2.610 0.457", "H -2.945 -2.491 0.554", "H -1.702 -1.287 1.954", "H -1.302 1.046 -2.459", "H -1.591 0.450 -1.058"]}, "run_times": ["search by a learned potential (OrbMol-v2) plus a model of solvation, 5 runs (5 to 16 atoms): 31 to 995 s each on 16 vCPUs (AMD EPYC, Intel Xeon).", "convergence of saddles, with the descents to their ends, by B3LYP-D4 in C-PCM water, in PySCF, 3 runs (16 atoms): 353 to 1,242 s each on 8 vCPUs (AMD EPYC).", "relaxation of the lowest candidates by B3LYP-D4 in C-PCM water, in PySCF, 5 runs (16 atoms): 147 to 408 s each on 8 vCPUs (AMD EPYC, Intel Xeon).", "vibrations by B3LYP-D4 in C-PCM water, in PySCF, 7 runs (16 atoms): 193 to 244 s each on 16 vCPUs (AMD EPYC).", "def2-TZVPD single points in PySCF, in four functionals in SMD water, and in ωB97M-V also in C-PCM and a vacuum, 12 runs (2 to 16 atoms): 11 to 386 s each on 4 vCPUs (AMD EPYC, Intel Xeon).", "relaxation of the lowest candidates by B3LYP-D4 in C-PCM water, in PySCF, 5 runs (2 to 11 atoms): 12 to 180 s each on 4 vCPUs (AMD EPYC).", "vibrations by B3LYP-D4 in C-PCM water, in PySCF, 5 runs (2 to 11 atoms): 7 to 272 s each on 4 vCPUs (AMD EPYC).", "search by a learned potential (OrbMol-v2) plus a model of solvation, 4 runs (2 to 9 atoms): 11 to 243 s each on 4 vCPUs (AMD EPYC)."]}